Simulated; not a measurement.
{"formula": "CdGa4As4S", "space_group": "R3m", "property": "Seebeck coefficient against doping and temperature", "of": {"carriers": "electrons"}, "method": {"name": "Boltzmann equation at a constant relaxation time, on r²SCAN's bands with spin–orbit coupling", "program": "The DFT code and BoltzTraP2 26.3.1", "known_error": "In our tests on 18 doped crystals with gaps under 1 eV in r²SCAN, it missed 76 measured coefficients by 24 μV/K in the median, and nine in ten by under 100. Our checks add no k-points between the lines that a note describes, so a value can occasionally be off by several times what they show, above all where many bands cross near an edge, as in a supercell."}, "notes": ["Each mass is that of one parabolic band with as many electrons and the same conductivity or Seebeck coefficient.", "The values without an axis are for grains of all orientations side by side.", "While one sign of carrier conducts, the coefficient depends on how the relaxation time changes with energy, and not on its length. The second set of values has scattering in proportion to the density of states, which in doped crystals missed measurements by more, nearly always falling short, and sometimes had the wrong sign.", "Doping only moves the Fermi level in the static crystal's bands, which is crude at 10²¹ per cm³. Phonon drag and polarons are left out, and whether the crystal can be so doped or so heated isn't calculated."], "caution": "Some of these results are doubtful; see the notes after them.", "structure": {"cell": {"a": 4.02, "c": 49.762}, "sites": [["Cd", "3a", 0, 0, 0], ["Ga", "3a", 0, 0, 0.1997], ["Ga", "3a", 0, 0, 0.4016], ["Ga", "3a", 0, 0, 0.5984], ["Ga", "3a", 0, 0, 0.8006], ["As", "3a", 0, 0, 0.0521], ["As", "3a", 0, 0, 0.2492], ["As", "3a", 0, 0, 0.4512], ["As", "3a", 0, 0, 0.8502], ["S", "3a", 0, 0, 0.6447]], "relaxed_in": "r²SCAN", "starting_structure": "a calculated one from the Materials Project"}, "values": {"net_doping_per_cm3": [1e+18, 1e+19, 1e+20, 1e+21], "seebeck_coefficient_microvolt_per_K": {"300 K": [-153, -47, null, null], "600 K": [-240, -96, null, null], "900 K": [-307, -153, null, null]}, "seebeck_coefficient_with_scattering_by_density_of_states_microvolt_per_K": {"300 K": [-105, -14, null, null], "600 K": [-177, -34, null, null], "900 K": [-228, -62, null, null]}, "seebeck_coefficient_by_axis_microvolt_per_K": {"a": {"300 K": [-152, -47, null, null], "600 K": [-240, -99, null, null], "900 K": [-310, -160, null, null]}, "c": {"300 K": [-154, -47, null, null], "600 K": [-239, -90, null, null], "900 K": [-299, -134, null, null]}}, "conductivity_over_relaxation_time_1e18_per_ohm_m_s": {"300 K": [0.4, 3.0, null, null], "600 K": [0.36, 2.8, null, null], "900 K": [0.31, 2.6, null, null]}, "conductivity_over_relaxation_time_by_axis_1e18_per_ohm_m_s": {"a": {"300 K": [0.43, 3.2, null, null], "600 K": [0.38, 3.0, null, null], "900 K": [0.33, 2.8, null, null]}, "c": {"300 K": [0.35, 2.7, null, null], "600 K": [0.31, 2.5, null, null], "900 K": [0.26, 2.1, null, null]}}, "undoped_seebeck_coefficient_microvolt_per_K": {"600 K": -513, "900 K": -363}, "undoped_seebeck_coefficient_with_scattering_by_density_of_states_microvolt_per_K": {"600 K": -645, "900 K": -426}, "undoped_seebeck_coefficient_by_axis_microvolt_per_K": {"a": {"600 K": -447, "900 K": -323}, "c": {"600 K": -704, "900 K": -481}}, "undoped_conductivity_over_relaxation_time_1e18_per_ohm_m_s": {"600 K": 0.0014, "900 K": 0.032}, "undoped_conductivity_over_relaxation_time_by_axis_1e18_per_ohm_m_s": {"a": {"600 K": 0.0016, "900 K": 0.035}, "c": {"600 K": 0.0011, "900 K": 0.024}}, "undoped_carriers_of_each_sign_per_cm3": {"600 K": 3400000000000000.0, "900 K": 8.9e+16}, "fermi_level_above_the_conduction_band_bottom_eV": {"300 K": [0.05, 0.22, null, null], "600 K": [0.0, 0.2, null, null], "900 K": [-0.07, 0.17, null, null]}, "conductivity_mass_in_electron_masses": {"300 K": [0.07, 0.093, null, null], "600 K": [0.079, 0.099, null, null], "900 K": [0.092, 0.11, null, null]}, "seebeck_mass_in_electron_masses": {"300 K": [0.063, 0.073, null, null], "600 K": [0.067, 0.08, null, null], "900 K": [0.078, 0.097, null, null]}, "highest_power_factor_over_relaxation_time_1e10_W_per_m_K2_s": {"300 K": 1.9, "600 K": 6.6, "900 K": 17}, "doping_at_that_power_factor_per_cm3": {"300 K": 7e+19, "600 K": 8e+19, "900 K": 1e+20}, "seebeck_coefficient_at_that_power_factor_microvolt_per_K": {"300 K": -39, "600 K": -72, "900 K": -109}, "with_a_coefficient_of_at_least_100_microvolt_per_K": {"highest_power_factor_over_relaxation_time_1e10_W_per_m_K2_s": {"300 K": 0.94, "600 K": 2.6}, "doping_at_that_power_factor_per_cm3": {"300 K": 1e+18, "600 K": 6e+18}, "seebeck_coefficient_at_that_power_factor_microvolt_per_K": {"300 K": -135, "600 K": -123}}, "gap_of_these_bands_eV": 0.77}, "ground_state": {"method": "r²SCAN", "program": "dft", "energy_above_hull_meV_per_atom": 7, "magnetic_order": "none"}, "notes_on_the_results": {"notes": ["The bands have a gap of 0.77 eV, against a gap of 0.87 eV without spin–orbit coupling.", "The sums count the calculated bands' states within 1.2 eV of the band edges, with BoltzTraP2's limit on the Fermi function's argument (fd._FD_XMAX) set to 60. For the second set, our script finds the mean squared velocity at each energy in bins of 0.005 meV, on up to eight randomly shifted k-meshes.", "BoltzTraP2 interpolated the bands from 470 k-points that symmetry leaves distinct, and misses further points near the edges by about 1 meV. The crystal's lattice planes lie up to 16.6 Å apart, so each k-point near a band edge was put on a line of 16 across the zone, at right angles to those planes. As a check, the sums were repeated with lines of half as many, and with a Fourier series that is smoother from one line to the next, each time with other random shifts. That changes the given tables of Seebeck coefficients and conductivities by 1% or less, with a coefficient's size taken as at least 86 μV/K and at most 500.", "The undoped values hang on the gap, and the coefficient above all on the assumption that electrons and holes have the same relaxation time. At 600 and 900 K they hold only for a perfect crystal, since a real one's defects can outnumber so few carriers. At 300 K so few carriers cross the gap that they aren't given.", "A null Seebeck coefficient at one doping is where the Fermi level would lie over 0.5 eV beyond the gap, which wasn't calculated.", "The highest power factor is sought among the dopings of 10¹⁷ to 10²¹ per cm³ that give the coefficient the carriers' own sign, and leave the Fermi level within 0.5 eV of the gap. At 600 and 900 K it is still rising at one of those limits. At 300 and 600 K its coefficient is under 100 μV/K in size, so the carriers' own conduction of heat would leave a poor thermoelectric.", "The remaining notes are on the crystal's structure and ground state.", "At its size, the gap in r²SCAN is typically 20 to 40% too narrow, by our tests, and can be under half the real one."]}, "run_times": {"this_property": ["r²SCAN+SOC single point with band energies, 6 runs (10 atoms, 100 k-points): from 17 s (bands at 12 k-points) to 2.6 min (bands at 196 k-points) on 16 vCPUs, summing to 6.7 min.", "BoltzTraP2, band interpolation and Boltzmann transport, 3 runs (10 atoms, 24 bands): from 46 s to 48 s (both of those: 470 irreducible k-points) on 4 vCPUs (Intel Xeon), summing to 2.4 min.", "Together these used 2.0 vCPU-hours."]}}